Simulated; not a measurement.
{"formula": "PdTeSe", "space_group": "P3m1", "property": "optical response and colour of a metal", "method": {"name": "r²SCAN+rVV10", "program": "dft", "known_error": "In our tests on 21 metals, its reflectance near 633 nm missed the measured one by 4 percentage points in the median, but by 19 to 28 in copper, TiN and AuAl₂, and in an earlier test by 38 in VN."}, "notes": ["The spectrum is that of independent particles, without local fields or spin–orbit coupling. The free electrons' damping isn't calculated, but taken as 0.1 eV. The transitions between bands are smeared by 0.1 eV, and their lifetimes, which would smooth peaks and dips, are left out.", "A reflectance is a flat surface's at normal incidence, and the colour is that of its mirror reflection in daylight. They and ε are means over polarisations. The film is free-standing and has that mean ε, and the sunlight is AM1.5G. The sphere is far smaller than the wavelength, and a value for a range is a mean over photon energy.", "Local fields would change ε most for light polarised perpendicular to its layers.", "The lowest plasmon is taken as the first energy at which ε₁ rises through zero with an ε₂ under 2, or under 5 if that zero is sharp. The strongest peak of energy loss can lie far higher. Over 8 eV ε₁ often grazes zero, so the plasmon can be many eV wide, and another zero could have counted. Its energy hasn't been tested against measurement."], "values": {"unscreened_plasma_energy_of_free_electrons_eV": 5.04, "least_unscreened_plasma_energy_over_polarisations_eV": 4.66, "polarisation_of_plasmon_and_onset": "across c", "lowest_plasmon_eV": 19.38, "interband_onset_eV": null, "reflectance_percent": {"450 nm": 73, "550 nm": 76, "633 nm": 75, "650 nm": 75}, "permittivity_at_633_nm": {"ε1": -22, "ε2": 27}, "interband_ε2": {"0.5 eV": 77, "0.75 eV": 55, "1 eV": 48, "1.25 eV": 46, "1.5 eV": 43, "2 eV": 25, "3 eV": 7.2, "5 eV": 2.4}, "plasmonic_quality_−ε1/ε2_at_633_nm": 0.81, "colour_CIELAB": {"L*": 90, "a*": -1, "b*": 2, "C*": 2}, "sunlight_absorbed_by_an_opaque_piece_percent": 28, "daylight_through_a_10_nm_film_percent": 19, "width_of_hyperbolic_range_eV": 0.0, "absorption_of_a_small_sphere_in_water_um2_per_um3": {"400 to 700 nm": 13, "700 to 1350 nm": 3.1}, "mean_interband_ε2_from_800_to_2500_nm": 52}, "structure": {"cell": {"a": 3.908, "c": 4.984}, "sites": [["Pd", "1a", 0, 0, 0], ["Te", "1b", "1/3", "2/3", 0.2824], ["Se", "1c", "2/3", "1/3", 0.746]], "relaxed_in": "r²SCAN+rVV10", "starting_structure": "a calculated one from the Materials Project"}, "ground_state": {"method": "r²SCAN+rVV10", "program": "dft", "energy_above_hull_meV_per_atom": 0, "magnetic_order": "none"}, "notes_on_the_results": {"notes": ["The free electrons' plasma energy is 5.04 eV (5.2 across c and 4.7 along c). The plasmon is given for light polarised across c, where the crystal conducts best. That polarisation's ε₁ first rises through zero at 5.09 eV, but with an ε₂ of 2.2 that is too damped to count as a plasmon. With such a loss a zero counts only if its width is under a fifth of its energy, and this one's width is 1.33 eV. The lowest zero that is sharp, or has little loss, is the plasmon at 19.38 eV.", "Up to 8 eV, the mean ε₂ of the transitions between bands has a local peak of 78 at 0.5 eV. For light polarised across c, the ε₂ of the transitions between bands is already over 1 at 0.3 eV, the lowest energy that is looked at, so no onset is given. A clear window, in which it stays under 1 just above the plasmon, is looked for only where the plasmon lies under 5 eV.", "At 633 nm, depending on the polarisation, it reflects 78% across c and 71% along c, a contrast of 7 points.", "Between 0.5 and 5 eV, a small sphere of it in water absorbs with its most prominent peak at 4.64 eV, where its cross-section for each volume is 137 μm² per μm³ and ε is −2.0 + 2.5i for the polarisation that absorbs most. The sphere's plasmon needs ε₁ near −3.5 and a small ε₂.", "From 5.10 eV to 6.06 eV, ε₁ is negative for one polarisation and positive for another, and that is the widest of several such stretches. But to count as hyperbolic it has to be larger in size than ε₂ in both, and no such range is 0.05 eV wide. Within that stretch it comes nearest at 5.47 eV, where ε is 0.96 + 2.4i across c and −1.1 + 2.9i along c."]}, "run_times": {"this_property": ["r²SCAN+rVV10 single point with independent-particle optics (3 atoms, 972 k-points, 52 bands, k·p interpolation between the k-points): 38 s on 4 vCPUs (AMD EPYC)."]}}